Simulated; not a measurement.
{"film": "amorphous In–Ga oxide (In:Ga = 1:5)", "defect": "one or two trapped holes", "series": "Trapped holes in amorphous In–Ga oxide (In:Ga = 1:5), from site to site", "method": "Plane-wave PAW DFT in our DFT code, at the one k-point (¼, ¼, ¼) and at the film's own fixed lattice. r²SCAN found the structures, with the middle of a smooth cutoff at 330 eV in the searches and then at 540 eV. HSE06, DD-PBE0 and HISS are single points at those structures, at 510 eV. DD-PBE0 has 1/ε∞ = 0.298 of exact exchange, by the film's calculated ε∞, and HISS is a double range-separated hybrid. An even number of electrons was relaxed without spin, and then tested for a lower magnetic state in r²SCAN, but not in the hybrids. \"HSE06, relaxed\" is no single point, but has each structure converged again in HSE06. At each charge DFT relaxed starting structures about the site. Where a first round of those gave a form of the wanted sort, with an even number of electrons, a learned potential proposed more. The lowest form of that sort was taken, which needn't be the lowest in the cell. Where hops were searched, it then settled, step by step, into any lower minimum that it reaches with its charge kept, either over less than 0.2 eV or, if that minimum is no hop away, by a way no higher than its lowest hop. The film wasn't annealed about it. No atom comes or goes, and charge 0 is the perfect film. At +2 two O are bonded, as a peroxide. The first starts lay within about 3.5 Å of the chosen O, and were followed wherever they relaxed to. At +1 one hole is trapped, within 4.2 Å of the chosen O, and may lie on other atoms. A single hole counts as trapped if two atoms have at least 0.45 of its spin in r²SCAN, by Hirshfeld's moments. r²SCAN tends to spread a hole, and to distort the film too little about it. It may find none where a hybrid would, and the hybrids' single points may bind one too weakly. That, or a missed form, would make the correlation energy U too low. So a hole was also relaxed in HSE06 directly, with the metals pushed back from one O near the defect, and the spin set there. It began from r²SCAN's lowest minimum, or from the form with no hole, and r²SCAN's starts may include its result. In \"HSE06, relaxed\", levels and comparisons between sites take the lower of the two forms, unless that hole went over 4.2 Å away. Where it's over 0.1 eV the lower, those comparisons leave out the other methods' values that involve this charge, as a film's means always do. They leave out those values in every method where HSE06's hole didn't stay at the defect, and r²SCAN's lies over 0.2 eV above one that spread or went elsewhere. A formation energy has the Fermi level at the same method's conduction edge and has Kumagai and Oba's correction for a charge's images. A level (q/q′) is the Fermi level at which those charges' lowest forms tie. Unless they say otherwise, levels are counted from the same method's conduction edge in the perfect cell, with its atoms at rest, so a positive one is in the band. The valence edge is that cell's highest filled level, and a level under it means that the holes would rather be in the band. Two charges' forms may lie at different places, and what is calculated from both then includes the energy of that move. The edges are from a 2×2×2 mesh through Γ. Electrons that spread over more than a quarter of the atoms are the band's, and give no value. Atoms' charges and spins, lengths and harmonic wavenumbers are r²SCAN's, the last with all but the defect's own atoms held. A free energy adds the ideal gases, those atoms' modes and an O₂'s spin states, less the chosen O's three modes for each O of the film that those atoms include or replace, and no other change in the film's vibrations or edges. To see whether the glass itself had relaxed, each of r²SCAN's forms was undone and relaxed, which can miss a gain. A form one hop away wasn't, and may include one. It's the end of a hop that was recorded, and others may end lower. In, Ga and Zn count as bonded to O, F or N within 2.65, 2.35 and 2.5 Å, and to Cl within 0.35 more. Two anions are bonded within 2.1 Å, or 2.3 with Cl. A metal's count of O leaves out an added O₂. Its bond to O is broken or made if it passes that length by 0.15 Å on both sides. Coordinates are in Å from the middle of the defect's anions, or from the O that has most of a lone hole, as are a form's distances to the chosen site and to other forms. The film's change leaves out any atom that is added or taken out, with its bonds.", "film's_making": "The film is modelled by 8 cubic, periodic and stoichiometric cells of 180 atoms, with no surface and no hydrogen of their own. A learned potential cooled each from a melt, at 10 K/ps from 1,900 to 700 K, at no pressure. r²SCAN relaxed the cells to zero pressure, though a cube keeps a shear stress of about 1 GPa, and aged them: it put a vacancy (neutral, and +2) or a proton at each O, or a hydride beside each metal atom, relaxed, undid that and relaxed again, and kept any form that was over 0.04 eV lower with no O–O or metal–metal bond. A wider search can still find lower ones. A sputtered or ALD film isn't made so, and its structure may differ.", "known_errors": "At 30 sites of ten such defects in three compositions, r²SCAN's search was repeated with up to twice the starts and other random shakes. Of their 55 forms, 51 kept their energy within 0.05 eV. The other four differed by 0.3 to 0.5 eV (20 to 35% of r²SCAN's mean gap), two each way, so a search can miss a lower form. In cells four times as large, relaxed again in r²SCAN at the lower cutoff and with no new search, 55 formation energies moved by 0.13 eV, and 39 levels by 0.12 (root mean squares; both about 9% of that gap). Those of charged added O, of two holes and of two trapped electrons moved by up to 0.5. One lone hole spread further there. At the same structures, 16 r²SCAN levels differed in VASP by 0.04 eV, and 47 formation energies by 0.08 (root mean squares; 3 and 6% of that gap). From each method's conduction edge, 27 two-electron levels of added O, and of N, F or Cl in an O's place, lay on average 0.60 eV higher in r²SCAN than in the RPA with G₀W₀'s edge, and 0.42 higher in HSE06 (20 and 14% of G₀W₀'s gap). DD-PBE0's and HISS's differed from the RPA's by 2 and 4% of it (root mean squares).", "lab_check": "No energy or level of this defect in an amorphous film was compared with a measurement, so those and their trends with composition are unchecked. We found no sound measured energy of a peroxide of In, Ga or Zn. In crystals, the enthalpies of making Li₂O₂, SrO₂ and BaO₂ from their metals' oxides and O₂ were compared with measured ones, at 298 K and with r²SCAN's harmonic modes. HSE06's were too high by 0.29 eV for each added O (a root mean square; 49% of their size), which misses our bar of 0.2 eV, DD-PBE0's by 49%, HISS's by 41% and r²SCAN's by 27%. HSE06's changes between metals were off by 17% of the measured changes, within our bar of 50%. In crystalline β-Ga₂O₃ a spin resonance is put down to a hole that traps itself on one O, though that is disputed. r²SCAN's search found none there, which is a miss. HSE06's direct relaxation was added after that, and so doesn't count, but traps one, with its level 0.14 eV (3% of the gap) over the valence edge. HSE06's gap of amorphous InGaZnO₄ is 21% under measured ones, and DD-PBE0's and HISS's are 8 to 9% over.", "cell": {"atoms": "In12 Ga60 O108", "side_Å": 13.06, "film's_density_g/cm³": 5.5}, "site": "cell 4, site 130, an O that was chosen for having the largest share of its cell's highest filled level in r²SCAN", "that_O_in_the_perfect_film": {"its_metals_(and_how_many_O_each_has)": "Ga at 1.77 Å (4 O), Ga at 1.79 Å (4 O)", "Bader_charge_e": -1.3, "electron's_potential_energy_over_the_mean_at_O_eV": 1.05, "atoms_within_3.5_Å_of_it_xyz": "O 0.00 0.00 0.00; Ga 0.25 1.65 -0.59; Ga -1.64 -0.52 0.47; O 1.68 1.47 -1.70; O -1.58 -0.35 2.32; O -1.81 -2.15 -0.44; O 0.25 -1.01 -2.70; Ga 1.85 -0.23 -2.35; O 0.90 2.90 0.63; O -1.79 2.23 1.22; O -1.19 2.49 -1.46; O -3.15 0.33 -0.30; Ga -1.16 -2.03 -2.18"}, "cell's_gap_eV": {"r²SCAN": 2.01, "HSE06": 3.14, "DD-PBE0": 4.34, "HISS": 4.18, "HSE06, relaxed": 3.17}, "calculated_static_permittivity_in_the_correction": 11.8, "charges": [{"charge": "+2", "starting_structures": "46, of which 1 shared their charge with a band, or had no bond to hold it", "it_is": "a peroxide ion", "bonds": ["O–O at 1.489 Å"], "its_anions": [{"atom": "O", "its_metals_(and_how_many_O_each_has)": "Ga at 2.01 Å (4 O), Ga at 2.01 Å (4 O)", "Bader_charge_e": -0.69}, {"atom": "O", "its_metals_(and_how_many_O_each_has)": "Ga at 1.95 Å (5 O), Ga at 1.98 Å (5 O)", "Bader_charge_e": -0.72}], "from_the_chosen_site_Å": 1.24, "film's_change": {"furthest_move": "O by 1.02 Å", "move_over_0.5_Å": "3 O", "bonds_broken": "1 Ga–O", "bonds_made": "1 Ga–O"}, "atoms_within_3.5_Å_xyz": "O 0.18 -0.42 -0.59; O -0.18 0.42 0.59; Ga 1.89 0.44 -1.20; Ga -1.45 -1.54 -0.95; Ga 0.01 2.38 0.45; Ga -1.84 0.14 1.57; O 1.46 2.10 -0.66; O -2.00 -1.57 0.80; O -2.33 -0.64 -2.25; O -1.45 2.37 1.84; O 3.40 -0.07 -0.28; O -3.29 0.89 0.68; O -1.33 3.17 -0.56", "its_own_atoms'_wavenumbers_cm⁻¹": [838, 639, 483, 330, 215, 192], "formation_energy_eV": {"r²SCAN": 3.97, "HSE06": 4.38, "DD-PBE0": 5.41, "HISS": 5.37, "HSE06, relaxed": 4.4}, "of_which_the_images'_correction_in_r²SCAN_eV": 0.5}, {"charge": "+1", "starting_structures": "11", "atoms_with_at_least_0.1_of_the_hole's_spin": [{"atom": "O", "its_metals_(and_how_many_O_each_has)": "Ga at 1.85 Å (4 O), Ga at 1.86 Å (4 O)", "Bader_charge_e": -1.02, "spin": 0.49}, {"atom": "O", "its_metals_(and_how_many_O_each_has)": "Ga at 1.83 Å (4 O), Ga at 1.84 Å (4 O)", "Bader_charge_e": -1.04, "spin": 0.41, "from_the_first_Å": 2.28}], "from_the_chosen_site_Å": 2.41, "film's_change": {"furthest_move": "O by 0.70 Å", "move_over_0.5_Å": "1 O"}, "atoms_within_3.5_Å_xyz": "O 0.00 0.00 0.00; Ga 1.56 0.97 -0.25; Ga -1.63 -0.90 -0.08; O -0.47 1.16 1.91; O 0.67 -2.00 -1.89; O -2.62 -0.06 -1.37; O 1.25 2.67 0.33; O -2.30 -0.98 1.64; O 2.13 1.10 -1.98; Ga -0.19 2.90 1.42; O 3.12 0.53 0.65; O -1.88 -2.63 -0.66; Ga -2.12 0.63 2.53; Ga -1.90 1.12 -2.58", "formation_energy_eV": {"r²SCAN": 1.84, "HSE06": 2.24, "DD-PBE0": 2.77, "HISS": 2.8, "HSE06, relaxed": 2.27}, "of_which_the_images'_correction_in_r²SCAN_eV": 0.13, "the_hole_as_it_relaxed_in_HSE06_directly,_with_that_method's_lengths_and_spins": {"atoms_with_at_least_0.1_of_the_hole's_spin": [{"atom": "O", "its_metals_(and_how_many_O_each_has)": "Ga at 1.86 Å (4 O), Ga at 1.87 Å (4 O)", "spin": 0.54}, {"atom": "O", "its_metals_(and_how_many_O_each_has)": "Ga at 1.82 Å (4 O), Ga at 1.83 Å (4 O)", "spin": 0.39, "from_the_first_Å": 2.22}], "from_the_chosen_site_Å": 2.39, "from_the_other_charges'_forms_Å": {"+2": 1.2}, "film's_change": {"furthest_move": "O by 0.71 Å", "move_over_0.5_Å": "1 O"}, "formation_energy_eV": {"HSE06, relaxed": 2.27}}}], "between_the_charges'_forms_in_r²SCAN_Å": {"+2 and +1": 1.2}, "levels_from_the_conduction_edge_eV": {"(+2/0)": {"r²SCAN": -1.98, "HSE06": -2.19, "DD-PBE0": -2.7, "HISS": -2.68, "HSE06, relaxed": -2.2}, "(+2/+1)": {"r²SCAN": -2.13, "HSE06": -2.14, "DD-PBE0": -2.63, "HISS": -2.57, "HSE06, relaxed": -2.14}, "(+1/0)": {"r²SCAN": -1.84, "HSE06": -2.24, "DD-PBE0": -2.77, "HISS": -2.8, "HSE06, relaxed": -2.27}}, "those_levels_over_the_valence_edge_eV": {"(+2/0)": {"r²SCAN": 0.03, "HSE06": 0.96, "DD-PBE0": 1.64, "HISS": 1.49, "HSE06, relaxed": 0.97}, "(+2/+1)": {"r²SCAN": -0.12, "HSE06": 1.0, "DD-PBE0": 1.71, "HISS": 1.61, "HSE06, relaxed": 1.03}, "(+1/0)": {"r²SCAN": 0.18, "HSE06": 0.91, "DD-PBE0": 1.57, "HISS": 1.37, "HSE06, relaxed": 0.9}}, "correlation_energy_U,_the_second_electron's_level_less_the_first's_eV": {"r²SCAN": 0.3, "HSE06": -0.1, "DD-PBE0": -0.14, "HISS": -0.23, "HSE06, relaxed": -0.13}, "notes": ["In r²SCAN the level (+2/+1) is under the valence edge, so that charge's holes would rather be in the band."], "note_on_the_runs": "A run of rough relaxations has up to four, with the time of all and the steps of the longest.", "run_times": ["rough r²SCAN relaxations of a search, in our DFT code, 25 runs (180 atoms): 141 to 1,981 s each on 4 vCPUs (AMD EPYC, Intel Xeon).", "relaxations with a learned potential, and not DFT (180 atoms): 7 s on one shared H100.", "r²SCAN relaxation and single point, in our DFT code, 2 runs (180 atoms): 432 to 681 s each on 8 vCPUs (AMD EPYC, Intel Xeon).", "single points in HSE06, DD-PBE0, HISS, with the search for lower states, in our DFT code, 2 runs (180 atoms): 40 to 108 s each on one H100.", "HSE06 relaxation and single point, in our DFT code, 3 runs (180 atoms): 25 to 71 s each on one H100.", "r²SCAN force constants by finite differences, in our DFT code, 2 runs (180 atoms): 766 to 926 s each on 8 vCPUs (Intel Xeon).", "r²SCAN relaxation and single point, in our DFT code (180 atoms): 11 s on one H200.", "rough r²SCAN relaxations of a search, in our DFT code (180 atoms): 13 s on one H200.", "single points in HSE06, DD-PBE0, HISS, with the search for lower states, in our DFT code (180 atoms): 37 s on one H200.", "HSE06 relaxation and single point, in our DFT code (180 atoms): 20 s on one H200.", "single points in r²SCAN, HSE06, DD-PBE0, HISS, with the search for lower states, in our DFT code (180 atoms): 137 s on one H200.", "single points in HSE06, with the search for lower states, in our DFT code (180 atoms): 36 s on one H200."]}